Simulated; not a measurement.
{"material": "amorphous Ta₈₇Ba₁₃ oxide", "family": "optical oxide films and glasses", "design": {"base": "Ta", "second": "Ba", "second_percent": 13, "third": null, "third_percent": 0, "fourth": null, "fourth_percent": 0}, "nominal_atomic_percent": {"Ba": 3.93, "O": 69.74, "Ta": 26.32}, "method": "The learned potential PET-MAD-S 1.6 cooled 6 melts of about 99 atoms (starting temperature 4000 to 4400 K) at 87 to 98 K/ps, with its pressure corrected to DFT's, to 45% of their starting temperature, and then to 300 K in a few ps. r²SCAN+rVV10 then relaxed each glass's atoms and volume at 0 K. Springs kept the hot anions from pairing. So fast a quench leaves more disorder than a real glass has, and the composition may really crystallise or unmix. VASP then calculated the cells in r²SCAN+rVV10 at one k-point, without spin. A cell counts as relaxed if no force is over 0.15 eV/Å. A learned potential proposes how the ions follow a strain or a field, and directions in which it slides are pinned. That can leave one cell's modulus a fifth too high. The moduli are Voigt's averages, an upper bound. Neighbours are counted within 1.32 times the cation's usual distance to its three nearest anions, and their means are over the cations. The mean bond length averages each kind of bond's median. The formation energy is from the elements' crystals and molecules, whose runs had their own cutoff and k-meshes, with no correction. The electrons' responses are plain r²SCAN's. The spectrum is of independent electrons on a finer mesh, with the empty bands raised by HSE06's shift. Tauc's line is fitted where α is 30,000 to 200,000 per cm, and no gap is given where it ends well below the cells' lowest transitions. The index is at 633 nm, from ε∞ in a finite field, with that spectrum's dispersion.", "check_against_measurements": {"summary": "Against measurements on dense films and bulk glasses of oxides and oxynitrides, this method's mean error, and its root-mean-square error in a change, were: density 1% low and 5% (45 cases); Young's modulus 18% low and 21% (29 cases); index 1% high and 3% (34 cases); dielectric constant κ 3% low and 37% (76 cases); Tauc gap 13% low and 23% (31 cases, and 1 with no value). Over amorphous materials of all sorts, they were 1% high and 2% for 50 bond lengths, and 1% high and 13% for 53 coordination numbers. No formation energy or thermal conductivity was compared.", "properties": {"density": {"bar": "met", "least_change_taken_as_resolved": "12%"}, "Young's modulus": {"bar": "missed, with an error in a change of 21% (23% among films), against a bar of 11% and 64% for predicting no change", "least_change_taken_as_resolved": "26%"}, "refractive index": {"bar": "missed, with an error in a change of 4.1% among films, against a bar of 3.5% and 19% for predicting no change", "least_change_taken_as_resolved": "7%"}, "dielectric constant κ": {"bar": "missed, with an error in a change of 37% (45% among films), against a bar of 15% and 90% for predicting no change", "least_change_taken_as_resolved": "57%"}, "Tauc gap": {"bar": "missed, with an error in a change of 23%, against a bar of 9% and 39% for predicting no change", "least_change_taken_as_resolved": "26%"}, "mean bond length": {"bar": "missed, with an error in a change of 2.7% among films, against a bar of 2% and 22% for predicting no change", "least_change_taken_as_resolved": "4%"}, "mean coordination number": {"bar": "missed, with an error in a change of 13% (15% among films), against a bar of 10% and 69% for predicting no change", "least_change_taken_as_resolved": "17%"}}}, "density_g_per_cm3": {"mean": 7.471, "standard_error": 0.087, "cells": 6}, "youngs_modulus_gpa": {"mean": 90.85, "standard_error": 3.525, "cells": 6}, "refractive_index": {"mean": 2.084, "standard_error": 0.01, "cells": 4}, "static_dielectric_constant": {"mean": 18.887, "standard_error": 0.826, "cells": 4}, "tauc_gap_ev": {"mean": 4.602, "standard_error": 0.074, "cells": 4}, "mean_coordination": {"mean": 6.094, "standard_error": 0.075, "cells": 6}, "mean_bond_length_angstrom": {"mean": 2.117, "standard_error": 0.006, "cells": 6}, "formation_energy_ev_per_atom": {"mean": -3.094, "standard_error": 0.01, "cells": 6}, "reuss_lower_bound_on_youngs_modulus_gpa": 82.921, "neighbours": {"Ba": {"O": {"number": 8.083, "median_distance_angstrom": 2.794}}, "O": {"Ba": {"number": 0.469, "median_distance_angstrom": 2.794}, "Ta": {"number": 2.181, "median_distance_angstrom": 1.971}}, "Ta": {"O": {"number": 5.788, "median_distance_angstrom": 1.971}}}, "spectrum": {"note": "Near and below the gap it includes the defect states that so fast a quench leaves.", "photon_energy_ev": [3.6, 4.1, 4.6, 5.1, 5.6, 6.1, 6.6, 7.1, 7.6], "epsilon_2": [0.0, 0.0, 0.03, 0.576, 2.129, 3.956, 5.153, 5.244, 5.022]}, "notes_on_the_results": {"remarks": ["HSE06's highest filled and lowest empty levels at Γ, which may be a defect's, lie 4.68, 4.47, 4.59, 4.67 eV apart in the cells. It puts the six levels on each side of the gap 1.05 eV further apart, on average, than r²SCAN does.", "Tauc's line is fitted to the cells' mean r²SCAN spectrum of independent electrons, raised by that much, where α is 30,000 to 200,000 cm⁻¹. α first reaches 10,000 cm⁻¹ at 4.80 eV and 100,000 cm⁻¹ at 5.30 eV.", "The cells' own indices are 2.074, 2.070, 2.112, 2.080, and those cells' mean density is 7.557 g/cm³."]}, "run_times": ["melt and quench on the learned potential PET-MAD-S 1.6 (with VASP's single points, to correct its pressure), 6 runs (99 atoms): 5,496 to 9,424 s each on 4 vCPUs (AMD EPYC, Intel Xeon).", "r²SCAN+rVV10 relaxation in VASP, 6 runs (99 atoms): 428 to 3,163 s each on 16 vCPUs (AMD EPYC, Intel Xeon).", "r²SCAN response to a field in VASP, 4 runs (99 atoms): 1,337 to 3,276 s each on 16 vCPUs (AMD EPYC, Intel Xeon).", "r²SCAN+rVV10 force constants in VASP, 4 runs (99 atoms): 752 to 1,174 s each on 16 vCPUs (AMD EPYC, Intel Xeon).", "r²SCAN+rVV10 elastic constants in VASP, 6 runs (99 atoms): 897 to 1,565 s each on 16 vCPUs (AMD EPYC, Intel Xeon).", "HSE06 levels in VASP, 4 runs (99 atoms): 279 to 482 s each on 16 vCPUs (AMD EPYC, Intel Xeon).", "r²SCAN optical spectrum in VASP, 4 runs (99 atoms): 706 to 1,098 s each on 16 vCPUs (AMD EPYC)."]}